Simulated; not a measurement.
{"material": "amorphous Si₅₇Ge₂₉Ca₁₄ oxide", "family": "silicate glasses and oxynitrides", "design": {"base": "Si", "second": "Ca", "second_percent": 14, "third": "Ge", "third_percent": 29, "fourth": null, "fourth_percent": 0, "nitrogen": 0}, "nominal_atomic_percent": {"Ca": 4.9, "Ge": 10.14, "O": 65.03, "Si": 19.93}, "method": "The learned potential PET-MAD-S 1.6 cooled 6 melts of about 100 atoms (starting temperature 3900 to 4400 K) at 86 to 97 K/ps, with its pressure corrected to DFT's, to 45% of their starting temperature, and then to 300 K in a few ps. r²SCAN+rVV10 then relaxed each glass's atoms and volume at 0 K. Springs kept the hot anions from pairing. So fast a quench leaves more disorder than a real glass has, and the composition may really crystallise or unmix. VASP then calculated the cells in r²SCAN+rVV10 at one k-point, without spin. A cell counts as relaxed if no force is over 0.15 eV/Å. A learned potential proposes how the ions follow a strain or a field, and directions in which it slides are pinned. That can leave one cell's modulus a fifth too high. The moduli are Voigt's averages, an upper bound. Neighbours are counted within 1.32 times the cation's usual distance to its three nearest anions, and their means are over the cations. The mean bond length averages each kind of bond's median. The formation energy is from the elements' crystals and molecules, whose runs had their own cutoff and k-meshes, with no correction. The electrons' responses are plain r²SCAN's. The spectrum is of independent electrons on a finer mesh, with the empty bands raised by HSE06's shift. Tauc's line is fitted where α is 30,000 to 200,000 per cm, and no gap is given where it ends well below the cells' lowest transitions. The index is at 633 nm, from ε∞ in a finite field, with that spectrum's dispersion.", "check_against_measurements": {"summary": "Against measurements on dense films and bulk glasses of oxides and oxynitrides, this method's mean error, and its root-mean-square error in a change, were: density 1% low and 5% (45 cases); Young's modulus 18% low and 21% (29 cases); index 1% high and 3% (34 cases); dielectric constant κ 3% low and 37% (76 cases); Tauc gap 13% low and 23% (31 cases, and 1 with no value). Over amorphous materials of all sorts, they were 1% high and 2% for 50 bond lengths, and 1% high and 13% for 53 coordination numbers. No formation energy or thermal conductivity was compared.", "properties": {"density": {"bar": "met", "least_change_taken_as_resolved": "12%"}, "Young's modulus": {"bar": "missed, with an error in a change of 21% (23% among films), against a bar of 11% and 64% for predicting no change", "least_change_taken_as_resolved": "26%"}, "refractive index": {"bar": "missed, with an error in a change of 4.1% among films, against a bar of 3.5% and 19% for predicting no change", "least_change_taken_as_resolved": "7%"}, "dielectric constant κ": {"bar": "missed, with an error in a change of 37% (45% among films), against a bar of 15% and 90% for predicting no change", "least_change_taken_as_resolved": "57%"}, "Tauc gap": {"bar": "missed, with an error in a change of 23%, against a bar of 9% and 39% for predicting no change", "least_change_taken_as_resolved": "26%"}, "mean bond length": {"bar": "missed, with an error in a change of 2.7% among films, against a bar of 2% and 22% for predicting no change", "least_change_taken_as_resolved": "4%"}, "mean coordination number": {"bar": "missed, with an error in a change of 13% (15% among films), against a bar of 10% and 69% for predicting no change", "least_change_taken_as_resolved": "17%"}}}, "density_g_per_cm3": {"mean": 2.933, "standard_error": 0.037, "cells": 6}, "youngs_modulus_gpa": {"mean": 59.527, "standard_error": 3.539, "cells": 5}, "refractive_index": {"mean": 1.579, "standard_error": 0.009, "cells": 4}, "static_dielectric_constant": {"mean": 5.878, "standard_error": 0.131, "cells": 4}, "tauc_gap_ev": {"mean": 5.488, "standard_error": 0.101, "cells": 4}, "mean_coordination": {"mean": 4.336, "standard_error": 0.03, "cells": 6}, "mean_bond_length_angstrom": {"mean": 1.816, "standard_error": 0.005, "cells": 6}, "formation_energy_ev_per_atom": {"mean": -2.633, "standard_error": 0.006, "cells": 6}, "reuss_lower_bound_on_youngs_modulus_gpa": 50.613, "neighbours": {"Ca": {"O": {"number": 5.967, "median_distance_angstrom": 2.415}}, "Ge": {"O": {"number": 4.164, "median_distance_angstrom": 1.758}}, "O": {"Ca": {"number": 0.457, "median_distance_angstrom": 2.415}, "Ge": {"number": 0.648, "median_distance_angstrom": 1.758}, "Si": {"number": 1.23, "median_distance_angstrom": 1.624}}, "Si": {"O": {"number": 4.017, "median_distance_angstrom": 1.624}}}, "spectrum": {"note": "Near and below the gap it includes the defect states that so fast a quench leaves.", "photon_energy_ev": [4.5, 5.0, 5.5, 6.0, 6.5, 7.0, 7.5, 8.0, 8.5], "epsilon_2": [0.001, 0.007, 0.036, 0.086, 0.173, 0.376, 0.665, 0.805, 0.919]}, "notes_on_the_results": {"remarks": ["Cell 3 gave no elastic constants. They came out unstable, which this method's noise can cause.", "HSE06's highest filled and lowest empty levels at Γ, which may be a defect's, lie 4.82, 4.53, 5.07, 4.24 eV apart in the cells. It puts the six levels on each side of the gap 1.28 eV further apart, on average, than r²SCAN does.", "Tauc's line is fitted to the cells' mean r²SCAN spectrum of independent electrons, raised by that much, where α is 30,000 to 200,000 cm⁻¹. α first reaches 10,000 cm⁻¹ at 5.75 eV and 100,000 cm⁻¹ at 7.30 eV.", "The cells' own indices are 1.567, 1.604, 1.579, 1.567, and those cells' mean density is 2.932 g/cm³."]}, "run_times": ["melt and quench on the learned potential PET-MAD-S 1.6 (with VASP's single points, to correct its pressure), 6 runs (100 to 103 atoms): 6,732 to 13,722 s each on 4 vCPUs (AMD EPYC).", "r²SCAN+rVV10 relaxation in VASP, 6 runs (100 to 103 atoms): 502 to 1,943 s each on 16 vCPUs (AMD EPYC, Intel Xeon).", "r²SCAN response to a field in VASP, 4 runs (100 atoms): 1,491 to 2,813 s each on 16 vCPUs (AMD EPYC).", "r²SCAN+rVV10 force constants in VASP, 4 runs (100 atoms): 983 to 1,769 s each on 16 vCPUs (AMD EPYC, Intel Xeon).", "r²SCAN+rVV10 elastic constants in VASP, 5 runs (100 to 103 atoms): 1,544 to 2,360 s each on 16 vCPUs (AMD EPYC, Intel Xeon).", "HSE06 levels in VASP, 4 runs (100 atoms): 204 to 338 s each on 16 vCPUs (AMD EPYC, Intel Xeon).", "r²SCAN optical spectrum in VASP, 4 runs (100 atoms): 543 to 1,204 s each on 16 vCPUs (AMD EPYC).", "r²SCAN response to a field in VASP (again, by damped steps, as the Born charges had missed their sum rule), 2 runs (100 atoms): 2,134 to 3,819 s each on 16 vCPUs (AMD EPYC).", "r²SCAN+rVV10 elastic constants in VASP, with no result: 1,800 s on 16 vCPUs (Intel Xeon)."]}